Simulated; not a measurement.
{"formula": "Ca2Fe2O5", "space_group": "Pnma", "property": "relaxed structure and ground state", "method": {"name": "vdW-DF-cx", "program": "VASP 6.6.1", "in_general": "The crystal is relaxed with density functional theory in VASP, a plane-wave PAW code, using vdW-DF-cx, a nonlocal van der Waals functional, with spin. DFT starts from a learned potential's guess (PET-MAD or PET-OMat) where that lies near the starting structure, and from the starting structure too where the guess goes far. A few collinear magnetic orders are tried wherever a moment survives, and the relaxation keeps the starting symmetry unless such an order lowers it. All this is at 0 K, for perfectly ordered crystals, without zero-point energy, spin–orbit coupling or a Hubbard U. VASP gives the energies, forces and stresses, and our own optimiser moves the atoms and the cell, with the stress corrected for the finite cutoff.", "caveats": ["This functional's exchange is a GGA's, which makes a magnetic insulator's gap far too narrow, or closes it. In our test rev-vdW-DF2 gave NiCl₂ 1.0 eV, where HSE06 gave 4.2."]}, "notes": ["This functional's exchange is a GGA's, which makes a magnetic insulator's gap far too narrow, or closes it. In our test rev-vdW-DF2 gave NiCl₂ 1.0 eV, where HSE06 gave 4.2."], "values": {"volume_Å3_per_atom": 12.15, "density_g_per_cm3": 4.13, "formation_energy_eV_per_atom": -2.208, "band_gap_eV": 0.18, "least_direct_gap_eV": 0.24, "magnetic_order": "antiferromagnetic", "net_spin_moment_μB_per_formula_unit": 0.0, "largest_atomic_spin_moment_μB": 3.43}, "structure": {"cell": {"a": 5.399, "b": 14.656, "c": 5.53}, "sites": [["Ca", "8d", 0.029, 0.1092, 0.482], ["Fe", "4a", 0, 0, 0], ["Fe", "4c", 0.0529, 0.25, 0.9392], ["O", "4c", 0.3962, 0.25, 0.869], ["O", "8d", 0.0276, 0.64, 0.9236], ["O", "8d", 0.2259, 0.5188, 0.2727]], "relaxed_in": "vdW-DF-cx", "starting_structure": "a measured one from the Crystallography Open Database", "before_relaxation": {"space_group": "Pnma", "cell": {"a": 5.425, "b": 14.784, "c": 5.593}, "sites": [["Ca", "8d", 0.0184, 0.1079, 0.4769], ["Fe", "4a", 0, 0, 0], ["Fe", "4c", 0.0538, 0.25, 0.9346], ["O", "4c", 0.4035, 0.25, 0.8797], ["O", "8d", 0.0267, 0.641, 0.9226], ["O", "8d", 0.2371, 0.5162, 0.2625]]}}, "measured": ["Measured at 300 K: a = 5.425 Å, b = 14.784 Å and c = 5.593 Å (Kagomiya et al., Physical Chemistry Chemical Physics, 2017; COD 7229416). The relaxed volume is 2.5% smaller. In the measured cell, the relaxed fractional coordinates put every atom within 0.10 Å of its measured place."], "notes_on_the_results": {"notes": ["Relaxed Ca₂Fe₂O₅: space group Pnma, 36 atoms in the primitive cell, 12.15 Å³ per atom, 4.13 g/cm³", "Neighbours: Ca has 7 O (6 at 2.31 to 2.47 and 1 at 2.86 Å) [1 more O at 3.06 Å]. Fe1 has 6 O (4 at 1.96 and 2 at 2.10 Å) [FeO₆ octahedron]. Fe2 has 4 O (2 at 1.83, 1 at 1.89 and 1 at 1.90 Å) [FeO₄ tetrahedron, angles 105 to 123°]. O1 has 2 Fe at 1.89 and 1.90 Å (128° apart) and 2 Ca at 2.33 Å. O2 has 2 Fe at 1.83 and 2.10 Å and 2 Ca at 2.31 and 2.46 Å. O3 has 2 Fe at 1.96 Å (161° apart) and 4 Ca (3 at 2.34 to 2.47 and 1 at 2.86 Å). The shortest Ca–Fe distance is 3.01 Å, Ca–Ca 3.22 Å and Fe–Fe 3.42 Å.", "Formation energy: −2.208 eV per atom, from fcc Ca (space group Fm-3m), ferromagnetic bcc Fe (space group Im-3m) and O₂ molecules.", "Magnetism: antiferromagnetic, with no net moment. Spins are opposed in all of the Fe2–Fe2 pairs at 3.42 Å and in all of the Fe1–Fe2 pairs at 3.69 Å. The spins form alternating (120) layers, 2.2 Å apart. The pairs that O bridges at over 140° are Fe–O–Fe at 3.86 Å (161°), all opposed. The moments within atomic spheres, whose radii are about 0.4 of each atom's shortest bond and so grow with it, are Fe1 ±3.43, Fe2 ±3.22, O2 ±0.13 μB.", "This is the lowest state found from 43 collinear starts. On one structure close to the final one, rougher runs with fewer k-points give the states these energies in meV per Fe, by the share of pairs that are opposed: this order (all of Fe2–Fe2 at 3.42 Å, all of Fe1–Fe2 at 3.69 Å and all of Fe1–Fe1 at 3.86 Å), −291; none of Fe2–Fe2 at 3.42 Å, all of Fe1–Fe2 at 3.69 Å and none of Fe1–Fe1 at 3.86 Å, −145; half of Fe2–Fe2 at 3.42 Å, half of Fe1–Fe2 at 3.69 Å and half of Fe1–Fe1 at 3.86 Å, −135; parallel, 0. With each relaxed and with the full k-points, this state lies 205 meV per Fe below parallel spins. The list leaves out further states, from −128 up. In the list, the states at −145, −135 and 0 are metals.", "Band gap (vdW-DF-cx): 0.18 eV, indirect, from the zone-boundary point k = (0, 0, 0.5) to the zone-boundary point k = (0.5, 0, 0). The least direct gap is 0.24 eV, at the zone-boundary point k = (0, 0, 0.5). Here k is in the reciprocal axes of the conventional cell."]}, "run_times": {"this_calculation": ["The learned potential PET-OMat, first guess at the structure, which DFT may not use (36 atoms): 10 s on 4 vCPUs (AMD EPYC).", "VASP, vdW-DF-cx single point, 47 runs: from 4.0 min (36 atoms, 12 k-points, spin-polarised, light settings) to 50 min (72 atoms, 16 k-points, spin-polarised, light settings) on 32 vCPUs, summing to 9.7 h.", "The learned potential PET-OMat, finite-difference Hessian to precondition DFT's relaxation, 8 runs (36 atoms): 10 to 17 s each on 4 vCPUs, summing to 1.8 min.", "VASP, vdW-DF-cx relaxation, 8 runs (36 atoms, spin-polarised): from 55 min (50 k-points, 7 steps) to 6.7 h (50 k-points, 12 steps) on 32 vCPUs, summing to 21 h.", "VASP, vdW-DF-cx single point with band energies (36 atoms, 50 k-points, bands at 137 k-points, spin-polarised): 67 min on 32 vCPUs (AMD EPYC).", "Together these used 1015 vCPU-hours."]}}